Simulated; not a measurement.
{"formula": "BaSe2", "space_group": "C2/c", "property": "point defect", "of": {"defect": "Br on Se's site"}, "method": {"name": "r²SCAN+rVV10 supercell at one k-point, searched from several starting structures in PBEsol, corrected for its size, and set against HSE06's band edges", "program": "VASP 6.6.1, with our DFT code for the band edges and the permittivity, and pydefect 0.10.1 for the correction", "known_error": "Twenty donors' levels were 0.15 eV from measured ones on average, but the seven deeper than 0.1 eV were 0.4 off and the worst 1.4; formation energies were 0.5 eV off for Schottky and Frenkel pairs, nearly all in halides, and a like calculation of neutral oxygen vacancies was 0.8 eV off."}, "notes": ["Charges from +1 to −1 were calculated, in a supercell of 48 atoms whose images lie 9.9 Å apart. There, at one mean-value k-point, away from Γ, VASP relaxed eleven defect structures with PBEsol, and then, with r²SCAN+rVV10, the best at each charge that the defect held. A relaxation stops, often at its first step in the second functional, once it is predicted to gain under 4 meV more in the first or 8 meV in the second, and that gain is counted. One that runs out of steps may have up to 50 meV left. The size correction (after Kumagai and Oba) uses a static permittivity of 8.4 to 13.5 by axis.", "Only the nearest neighbours are listed, so longer bonds may be left out."], "caution": "Some of these results are doubtful; see the notes after them.", "structure": {"cell": {"a": 9.775, "b": 4.915, "c": 9.314, "beta": 117.87}, "sites": [["Ba", "4e", 0, 0.1279, 0.25], ["Se", "8f", 0.1567, 0.3711, 0.0271]], "relaxed_in": "r²SCAN+rVV10", "starting_structure": "a measured one from the Crystallography Open Database"}, "values": {"host_band_gap_eV": 1.64, "stable_charges": [1, -1], "transition_levels": [{"charges": "+1/-1", "above_valence_band_eV": 0.66, "below_conduction_band_eV": 0.98}], "formation_energy_with_fermi_level_at_valence_band_top_eV": {"+1": 0.12, "-1": 1.44}, "formation_energy_with_fermi_level_in_mid_gap_eV": 0.62, "growth_for_these_energies": {"favours_the_defect": "most", "chemical_potentials_from_elements_at_0_K_eV": {"Br": -1.51, "Se": -0.14}, "in_equilibrium_with": ["the phases into which the crystal would decompose, in its place", "solid BaSe from the Materials Project", "solid BaSe₃ from the Materials Project", "solid BaBr₂ from the Materials Project"]}}, "ground_state": {"method": "r²SCAN+rVV10", "program": "our DFT code", "energy_above_hull_meV_per_atom": 11, "magnetic_order": "none"}, "notes_on_the_results": {"notes": ["Aligned by the mean electrostatic potential, HSE06's valence-band top lies 0.34 eV below r²SCAN+rVV10's, and its conduction-band bottom 0.30 eV above r²SCAN+rVV10's, whose gap is 1.00 eV with the supercell's settings. Unless it is said below, a deep level stays put while those edges move, so its depth changes by that edge's shift.", "The level (+1/−1) takes more than one electron at once (negative U), and there the charge 0 lies 0.31 eV higher with its hole self-trapped (and its self-interaction taken out).", "At a charge of +1, it has 4 Ba at 3.24 to 3.41 Å and 2 Se at 3.38 to 3.44 Å, where Se had 2 Se at 2.42 to 3.13 Å and 4 Ba at 3.26 to 3.37 Å, and lies 0.3 Å off the site, and one Se atom has moved 1.3 Å away from the defect's site. At a charge of −1, it has 2 Se at 3.10 Å and 4 Ba at 3.26 to 3.36 Å, where Se had 2 Se at 2.42 to 3.13 Å and 4 Ba at 3.26 to 3.37 Å.", "These energies put the crystal 11 meV per atom above its competing phases of other formulas, which is within the functional's error, so it is taken as level with them, which narrows the chemical potentials' range or fixes them.", "The following capture's numbers are only for information, and aren't settled, since one of its two states is never stable. At a charge of 0 the defect can capture an electron from the conduction-band bottom, which frees 1.29 eV. The atoms then move, by 4.5 amu^½ Å in mass-weighted distance, and give 0.51 eV to phonons, so the emission peaks at 0.78 eV. Of that relaxation, 0.13 eV is the correction for the cell's size, mostly for the ions' polarisation beyond it. The motion and its forces are only those within the cell. By the forces that set off that motion, the phonons' mean energy is 16 meV, and so the Huang–Rhys factor is 32. That makes the band 0.21 eV wide at half its height in the cold, and 0.39 eV at 300 K. The two states' parabolas cross 0.30 eV up, which is the classical barrier to capture without light. Any error in HSE06's gap passes into these energies. This capture is at the level (0/−1), 0.35 eV above the valence-band top and 1.29 eV below the conduction-band bottom. That isn't among the levels above, since the state at a charge of 0 misses being stable by 0.31 eV where it comes nearest. In that state the hole traps itself. It is shared by two Se, which close from 2.65 to 2.45 Å and hold 25% and 23% of its orbital.", "At a charge of −1 at least one starting structure didn't settle, or rearranged the whole cell, and is left out. Not every starting structure settled in the search for a distortion that traps a hole at a charge of −1, so a lower state at a charge of 0 may have been missed.", "With the Fermi level at the valence-band top, the formation energy is 1.08 eV at a charge of 0. By these runs that charge is never stable.", "Br₂ is taken as no richer than at 1000 K and 1 bar, and all else is at 0 K. With the Fermi level less than 0.20 eV below the conduction-band bottom its energy is below zero, so it would form until it had pushed the Fermi level back.", "The remaining notes are on the crystal's structure and ground state.", "At its size, the gap in r²SCAN+rVV10 is typically 20 to 40% too narrow, by our tests, and can be under half the real one."]}, "run_times": {"this_property": ["Our DFT code, r²SCAN single point, 2 runs (6 atoms): 7 s (60 k-points) and 14 s (240 k-points) on 4 vCPUs (AMD EPYC).", "Our DFT code, r²SCAN single point with band energies, 5 runs (6 atoms): from 6 s (60 k-points, bands at 15 k-points) to 15 s (60 k-points, bands at 103 k-points) on 4 vCPUs (AMD EPYC), summing to 53 s.", "Our DFT code, HSE06 single point with band energies (6 atoms, 81 k-points, bands at 7 k-points): 2.0 min on 16 vCPUs (AMD EPYC).", "Our DFT code, r²SCAN DFPT Γ-point phonons, permittivity and Born charges with their ground state (6 atoms, 120 k-points, 800-point k-mesh for the density and further k-points of its own for the field's response): 2.3 min on 16 vCPUs (AMD EPYC).", "pydefect, finite-size charge corrections, 23 runs: 2 to 4 s each on 4 vCPUs, summing to 62 s.", "Its runs, timed or not, include those on the perfect crystal, and any on an element, but not those behind its hull of competing phases."]}}